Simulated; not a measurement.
{"formula": "AcCu2GaS4", "space_group": "I222", "property": "effective masses", "method": {"name": "r²SCAN without spin–orbit coupling or phonons, as the bare bands' conductivity masses, averaged over each edge's carriers at 300 K", "program": "The DFT code and BoltzTraP2 26.3.1"}, "notes": ["A carrier's mass is the harmonic mean over directions.", "The distance to the next band is the least at one k-point, among the states within 0.1 eV of the edge.", "Coordinates of k are in the reciprocal axes of the conventional cell.", "The remaining notes are on the crystal's structure and ground state.", "r²SCAN puts Cu's and Ag's filled d levels too high, so such a compound's gap is typically 0.6 to 1.1 eV too narrow, and can close."], "caution": "Some of these results are doubtful; see the notes after them.", "structure": {"cell": {"a": 6.336, "b": 6.911, "c": 7.666}, "sites": [["Cu", "4i", 0, 0, 0.1756], ["Ga", "2b", 0.5, 0, 0], ["Ac", "2d", 0, 0.5, 0], ["S", "8k", 0.2144, 0.316, 0.6721]], "relaxed_in": "r²SCAN", "starting_structure": "a calculated one from the Alexandria database"}, "values": {"electron_mass_mₑ": 0.48, "electron_masses_by_direction_mₑ": {"along c": 0.45, "along b": 0.47, "along a": 0.51}, "electron_density_of_states_mass_mₑ": 0.62, "effective_density_of_conduction_states_at_300_K_per_cm3": 1.2e+19, "conduction_bottom_at": "Γ", "distance_to_the_next_conduction_band_eV": 1.05, "hole_mass_mₑ": 0.55, "hole_masses_by_direction_mₑ": {"along b": 0.38, "along c": 0.66, "along a": 0.75}, "hole_density_of_states_mass_mₑ": 0.55, "effective_density_of_valence_states_at_300_K_per_cm3": 1e+19, "valence_top_at": "zone-boundary point k = (0, 0, 1)", "distance_to_the_next_valence_band_eV": 1.75}, "ground_state": {"method": "r²SCAN", "program": "dft", "energy_above_hull_meV_per_atom": 53, "magnetic_order": "none"}, "notes_on_the_results": {"notes": ["The gap of these bands, 0.87 eV, is well under HSE06's with spin–orbit coupling, 1.61, so their edges may be other states than the real ones, or have other shapes."], "on_the_method": {"known_error": "These bands' gap is far from HSE06's, which our tests don't cover, and a light band's mass can then be off by a factor of two or more."}}, "run_times": {"this_property": ["r²SCAN single point with band energies, 2 runs (8 atoms, 5×5×5 k-mesh): 38 s (bands at 58 k-points) and 43 s (bands at 66 k-points) on 4 vCPUs (Intel Xeon).", "r²SCAN single point with band energies, 4 runs (8 atoms, 5×5×5 k-mesh): from 17 s (bands at 218 k-points) to 30 s (bands at 320 k-points) on 16 vCPUs (Intel Xeon), summing to 91 s.", "BoltzTraP2, band interpolation and Boltzmann transport (8 atoms, 2 bands, 492 irreducible k-points): 17 s on 4 vCPUs (AMD EPYC).", "Together these used 31 vCPU-minutes."]}}